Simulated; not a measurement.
{"formula": "Cu2NiMn3O8", "space_group": "R-3m", "property": "surface energy and band edges", "of": {"face": "(0 0 0 1)", "terminations": ["Ni, with Cu at 0.61 Å beneath it as cut", "Cu, with 4 O at 0.75 Å beneath it as cut"]}, "method": {"name": "r²SCAN on a slab", "program": "dft"}, "notes": ["The cut breaks 10.3 Ni–O (2.03 Å) and 6.9 Cu–O (1.98 Å) bonds per nm², for the two new faces together.", "The slab's two sides differ, so its energy and stress are their means, and any pair of numbers is in the order of the terminations.", "In r²SCAN+U (U = 2.4 eV on Ni and 1.7 eV on Mn) the crystal is a metal. Here it's relaxed and cut without the U, which our slabs keep only for closed shells, or for magnets with a clear gap. The slab's d or f electrons may still have settled in other orbitals than the crystal's, which isn't checked directly.", "The slab is bare and stoichiometric. A learned potential (PET-OMat) chose its cut.", "The remaining notes are on the crystal's structure and ground state.", "r²SCAN can choose the wrong magnetic order, or give one to a crystal that really has none."], "caution": "Some of these results are doubtful; see the notes after them.", "values": {"mean_surface_energy_J_per_m2": null, "ionisation_energy_eV": null, "electron_affinity_eV": null}, "structure": {"cell": {"a": 5.792, "c": 14.433}, "sites": [["Cu", "6c", 0, 0, 0.3753], ["Ni", "3a", 0, 0, 0], ["Mn", "9d", 0.5, 0, 0.5], ["O", "6c", 0, 0, 0.2384], ["O", "18h", 0.151, 0.849, 0.0941]], "relaxed_in": "r²SCAN", "starting_structure": "a calculated one from the Materials Project", "slab": {"atoms": 70, "thickness_A": 24.1, "surface_cell": {"a": 5.79, "b": 5.79, "gamma": 120.0}}}, "ground_state": {"method": "r²SCAN", "program": "dft", "energy_above_hull_meV_per_atom": 0, "magnetic_order": "ferrimagnetic"}, "notes_on_the_results": {"notes": ["As cut, the slab seems to have an electric field inside, from a polar cut or from charge that passes between its sides, and it wasn't relaxed. Another termination of this face needn't have one. Such a field tilts a slab's levels, and makes its energy depend on its thickness. So its figures are unreliable, and none is given as a value.", "The remaining notes are on the crystal's structure and ground state.", "Without a U, the gap in r²SCAN of a compound with moments on an open d shell can be several times too narrow."], "on_the_method": {"known_error": "None applies, since it gives no value."}}, "run_times": {"this_property": ["The learned potential PET-OMat, first guess at the structure, which DFT may not use (14 atoms): 10 s on 4 vCPUs (AMD EPYC).", "The learned potential PET-OMat, screening and relaxations of candidate slabs, 4 runs: from 2.5 min (at most 187 atoms, 1 face) to 6.3 min (at most 96 atoms, 12 faces) on 16 vCPUs (AMD EPYC), summing to 16 min.", "r²SCAN single point, 28 runs (spin-polarised): from 37 s (28 atoms, 105 k-points) to 16 min (140 atoms, 60 k-points, cell with vacuum) on 16 vCPUs (AMD EPYC), summing to 1.9 h.", "r²SCAN single point, 3 runs (14 atoms, spin-polarised): from 28 s (175 k-points) to 50 s (225 k-points) on 4 vCPUs (AMD EPYC), summing to 1.8 min.", "r²SCAN single point, 2 runs (140 atoms, 49 k-points, spin-polarised, cell with vacuum): 24 to 28 min each on 32 vCPUs.", "r²SCAN relaxation in a fixed cell, 13 runs (spin-polarised, cell with vacuum): from 55 s (42 atoms, 16 k-points, 6 steps) to 15 min (84 atoms, 25 k-points, 10 steps) on 16 vCPUs (AMD EPYC), summing to 65 min.", "r²SCAN relaxation in a fixed cell (140 atoms, 25 k-points, spin-polarised, cell with vacuum, 7 steps): 13 min on 32 vCPUs (AMD EPYC).", "r²SCAN single point with band energies, 4 runs (spin-polarised, cell with vacuum): from 5.5 min (140 atoms, 15 k-points, bands at 18 k-points) to 20 min (140 atoms, 60 k-points, bands at 22 k-points) on 16 vCPUs (AMD EPYC), summing to 41 min.", "r²SCAN single point with band energies, 2 runs (14 atoms, bands at 1 k-point, spin-polarised): 10 s (4×4×4 k-mesh) and 14 s (5×5×5 k-mesh) on 4 vCPUs (AMD EPYC).", "r²SCAN single point with band energies (140 atoms, 49 k-points, bands at 20 k-points, spin-polarised, cell with vacuum): 27 min on 32 vCPUs (Intel Xeon).", "HSE06 single point with band energies, 2 runs (14 atoms, 4×4×4 k-mesh, bands at 3 k-points, spin-polarised): 38 to 46 s each on 16 vCPUs (AMD EPYC).", "PBEsol+U single point, 6 runs (14 atoms, 16 k-points, spin-polarised): 4 to 8 s each on 4 vCPUs (Intel Xeon), summing to 33 s.", "PBEsol+U search for the lowest filling of the orbitals (14 atoms, 16 k-points, spin-polarised, light settings): 8 s on 4 vCPUs (Intel Xeon Platinum 8488C).", "HSE06 single point, 4 runs (spin-polarised, cell with vacuum): from 9.2 min (42 atoms, 16 k-points) to 17 min (84 atoms, 8 k-points) on 16 vCPUs (AMD EPYC), summing to 47 min.", "HSE06 single point (84 atoms, 9 k-points, spin-polarised, cell with vacuum): 9.6 min on 32 vCPUs (AMD EPYC).", "Together these used 130 vCPU-hours.", "These runs were for 6 cuts of its faces together."]}}